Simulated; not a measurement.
{"formula": "TbB2", "space_group": "P6/mmm", "property": "relaxed structure and ground state", "method": {"name": "r²SCANh", "program": "our DFT code", "in_general": "The crystal is relaxed with density functional theory in our DFT code, a plane-wave PAW code, using r²SCANh, a hybrid of r²SCAN with a tenth of exact exchange, with spin. DFT starts from a learned potential's guess (PET-MAD or PET-OMat) where that lies near the starting structure, and from the starting structure too where the guess goes far. A few collinear magnetic orders are tried wherever a moment survives, and the relaxation keeps the starting symmetry unless such an order lowers it. All this is at 0 K, for perfectly ordered crystals, without zero-point energy, spin–orbit coupling, a Hubbard U or long-range dispersion forces. Here r²SCAN relaxes each crystal first and searches its magnetic orders. r²SCANh then relaxes it again on a coarser k-mesh, and its energy is corrected to the usual mesh by the change that r²SCAN shows between the two. That leaves an error of about 2 meV per atom in an insulator, and up to 20 in a metal. Where both functionals give a crystal no moments and a gap of over 0.15 eV, and r²SCAN shows that the coarser mesh displaces its structure, that is corrected in the same way.", "caveats": ["Holding 4f in the core can leave false steps in formation energy against La and Lu, which keep it in the valence. We haven't measured them in r²SCANh. A frozen 4f shell overstates the lanthanides' contraction. In our r²SCAN tests against measured cells, insulators' volumes were typically 2% too large with Pr or Nd and 1 to 2% too small with Dy to Tm, against 0.5% too large with Y, La or Lu.", "Our PAW files hold the 4f electrons of Tb in the core, as those of a trivalent ion, so its 4f moments and levels are left out unless a method treats that shell by name."]}, "notes": ["Tb is calculated as trivalent, with its 4f electrons held in the core, so their moment and levels are left out. Its PAW file is pslibrary's, regenerated by Quantum ESPRESSO 7.5's atomic code with an added f projector that was set by agreement with VASP.", "Holding 4f in the core can leave false steps in formation energy against La and Lu, which keep it in the valence. We haven't measured them in r²SCANh. A frozen 4f shell overstates the lanthanides' contraction. In our r²SCAN tests against measured cells, insulators' volumes were typically 2% too large with Pr or Nd and 1 to 2% too small with Dy to Tm, against 0.5% too large with Y, La or Lu.", "r²SCANh began from r²SCAN's result, and ran on a coarser k-mesh. Its energy is corrected to the usual mesh by the change that r²SCAN shows between the two, which in a metal leaves it uncertain by 5 to 20 meV per atom."], "structure": {"cell": {"a": 3.301, "c": 3.895}, "sites": [["Tb", "1a", 0, 0, 0], ["B", "2d", "1/3", "2/3", 0.5]], "relaxed_in": "r²SCANh", "starting_structure": "a measured one from the Crystallography Open Database", "before_relaxation": {"space_group": "P6/mmm", "cell": {"a": 3.296, "c": 3.889}, "sites": [["Tb", "1a", 0, 0, 0], ["B", "2d", "1/3", "2/3", 0.5]]}}, "values": {"volume_Å3_per_atom": 12.25, "density_g_per_cm3": 8.16, "formation_energy_eV_per_atom": -0.609, "band_gap_eV": 0.0, "magnetic_order_without_4f_moments": "none"}, "measured": ["Measured at an unlisted temperature: a = 3.296 Å and c = 3.889 Å (High Temperatures-High Pressures 22, 453, 1990; COD 1510844). The relaxed volume is 0.5% larger."], "notes_on_the_results": {"notes": ["Relaxed TbB₂: space group P6/mmm, 3 atoms in the primitive cell, 12.25 Å³ per atom, 8.16 g/cm³", "Neighbours: Tb has 12 B at 2.72 Å and 6 Tb at 3.30 Å. B has 3 B at 1.91 Å and 6 Tb at 2.72 Å.", "Formation energy: −0.609 eV per atom, from hcp Tb (space group P6_3/mmc, with weak ferromagnetic 5d moments in r²SCANh) and α-rhombohedral B (space group R-3m).", "Magnetism: no moments. Tb's 4f moment is left out, since its 4f electrons are held in the core. No lower state with moments came from a search in r²SCAN.", "r²SCAN had relaxed the crystal to 12.29 Å³ per atom.", "Band gap (r²SCANh): none, so it is a metal."]}, "run_times": {"this_calculation": ["Our DFT code, r²SCAN single point, 6 runs (3 atoms): from 3 s (294 k-points, spin-polarised) to 5 s (6,800 k-points) on 4 vCPUs (AMD EPYC), summing to 21 s.", "Our DFT code, r²SCAN relaxation, 2 runs (3 atoms, 6 steps): 5 s (1,210 k-points) and 8 s (6,800 k-points) on 4 vCPUs (AMD EPYC).", "Our DFT code, r²SCANh relaxation (3 atoms, 800 k-points, 5 steps): 2.6 min on 16 vCPUs (AMD EPYC).", "Together these used 43 vCPU-minutes."]}}